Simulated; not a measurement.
{"formula": "La6CO2N3", "space_group": "C2/m", "property": "electric field gradients and quadrupole couplings", "method": {"name": "r²SCAN", "program": "dft", "known_error": "In our tests on 74 crystals, 83 quadrupole couplings of various elements lay typically 10% from the measured ones, and within 25% four times in five, though small ones can be far off."}, "notes": ["The gradients are for atoms at rest. Vzz is the tensor's principal value of largest size. A coupling is the size of eQVzz/h, for the isotope's tabulated quadrupole moment Q (Stone, IAEA, INDC(NDS)-0833, 2021). A site's number counts its element's sites in the structure's order."], "caution": "Some of these results are doubtful; see the notes after them.", "structure": {"cell": {"a": 6.47, "b": 11.217, "c": 6.495, "beta": 109.45}, "sites": [["La", "4i", 0.2476, 0, 0.7451], ["La", "8j", 0.2497, 0.3339, 0.7456], ["C", "2a", 0, 0, 0], ["O", "4g", 0, 0.3321, 0], ["N", "2d", 0, 0.5, 0.5], ["N", "4h", 0, 0.1629, 0.5]], "relaxed_in": "r²SCAN", "starting_structure": "a calculated one from the Alexandria database"}, "values": {"sites": {"La1": {"Vzz_1e21_V_per_m2": -12.1, "asymmetry": 0.02, "isotope": "139La", "quadrupole_coupling_size_MHz": 60.1, "highest_NQR_line_MHz": 12.9}, "La2": {"Vzz_1e21_V_per_m2": -11.4, "asymmetry": 0.08, "isotope": "139La", "quadrupole_coupling_size_MHz": 56.9, "highest_NQR_line_MHz": 12.2}, "C": {"Vzz_1e21_V_per_m2": -0.29, "asymmetry": 0.33}, "O": {"Vzz_1e21_V_per_m2": 0.11, "asymmetry": 0.57, "isotope": "17O", "quadrupole_coupling_size_MHz": 0.07, "highest_NQR_line_MHz": 0.02}, "N1": {"Vzz_1e21_V_per_m2": 0.4, "asymmetry": 0.81, "Vzz_axis": "at 18° to its shortest bond (to La)", "isotope": "14N", "quadrupole_coupling_size_MHz": 0.198, "highest_NQR_line_MHz": 0.188}, "N2": {"Vzz_1e21_V_per_m2": -0.18, "asymmetry": 0.99, "isotope": "14N", "quadrupole_coupling_size_MHz": 0.089, "highest_NQR_line_MHz": 0.089}}}, "ground_state": {"method": "r²SCAN", "program": "dft", "energy_above_hull_meV_per_atom": 30, "magnetic_order": "none"}, "notes_on_the_results": {"notes": ["At N2, a coarser mesh of k-points changes the gradient by 6%.", "By Löwdin's projections, N1's p orbital along the axis of Vzz holds 1.37 electrons, and the two across it 1.39 each on average; N2's p orbital along the axis of Vzz holds 1.39 electrons, and the two across it 1.38 each on average. These counts move charge from anions to cations, so they compare only between sites with like neighbours, and to about 0.03 electron. In our tests an imbalance of under 0.2 electron followed the gradient poorly.", "At La1, La2, C and O, a coarser mesh of k-points may change the gradient by up to a quarter, or by 0.04 × 10²¹ V/m² where it is small.", "Where the asymmetry is near 1, Vzz's sign and axis say little."]}, "run_times": {"this_property": ["r²SCAN single point with electric field gradients, 2 runs (12 atoms): 15 s (448 k-points) and 19 s (840 k-points) on 16 vCPUs (AMD EPYC).", "r²SCAN single point (12 atoms, 448 k-points): 14 s on 16 vCPUs (AMD EPYC).", "Together these used 13 vCPU-minutes."]}}